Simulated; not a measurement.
{"formula": "GdMn2O5", "space_group": "Pbam", "property": "band gap", "method": {"name": "HSE06, without phonons or spin–orbit coupling", "program": "dft", "known_error": "In our tests on 44 magnetic insulators of 3d metals, HSE06 missed the measured gap, mostly an edge of absorption, by 0.7 eV on average, and was usually too wide."}, "notes": ["Whether the gap is direct is judged in the zone of the magnetic cell, which is twice as large as the crystal's primitive cell and folds its bands.", "Excitations within a partly filled d shell can absorb light far below this gap.", "HSE06 with spin–orbit coupling isn't set up here for magnets.", "The remaining notes are on the crystal's structure and ground state.", "r²SCAN+U can choose the wrong magnetic order, or give one to a crystal that really has none."], "values": {"band_gap_eV": 3.08, "gap_type": "indirect", "least_direct_gap_eV": 3.13, "band_gap_with_spin_orbit_eV": null, "sizes_of_the_largest_moments_within_atomic_spheres_μB": {"Gd": 6.89, "Mn": 3.28}}, "measured": ["Measured on GdMn2O5 (phase not stated): ordered moment 5.14 μB (single crystal, for Gd, 5 K, Gd1/Gd2 sites, scaled to assumed Mn moments of 3 and 4 muB, non-resonant magnetic X-ray scattering)."], "structure": {"cell": {"a": 7.352, "b": 8.552, "c": 5.701}, "sites": [["Gd", "4g", 0.1388, 0.3281, 0], ["Mn", "4e", 0, 0, 0.2558], ["Mn", "4h", 0.0881, 0.6501, 0.5], ["O", "4f", 0, 0.5, 0.2741], ["O", "4g", 0.1605, 0.0542, 0], ["O", "4h", 0.1513, 0.0657, 0.5], ["O", "8i", 0.1029, 0.7943, 0.2454]], "relaxed_in": "r²SCAN+U (U = 1.7 eV on Mn)", "starting_structure": "a measured one from the Crystallography Open Database"}, "ground_state": {"method": "r²SCAN+U", "program": "dft", "energy_above_hull_meV_per_atom": 0, "band_gap_eV": 1.78, "magnetic_order": "antiferromagnetic"}, "run_times": {"this_property": ["HSE06 single point with band energies (64 atoms, 8 k-points, bands at 7 k-points, spin-polarised): 2.9 min on 32 vCPUs (AMD EPYC)."]}}